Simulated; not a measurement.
{"formula": "Ba5Ti4TaO15", "space_group": "Cmmm", "property": "orbital make-up of the electronic states", "method": {"name": "r²SCAN+U (U = 1.4 eV on Ti), with Löwdin's projections of the states", "program": "our DFT code", "known_error": "In our tests on eleven compounds of Cr to Ni, VASP's U, which acts on other orbitals than our DFT code's, gave the d states 1 to 9 points more of the valence edge, in one made the lowest empty state another band's, and moved the d states' centre up by up to 0.4 eV and the anion's p down by up to 0.6 in the five where those were compared, while another choice of orbitals often changes a share by 10 to 60% of itself."}, "notes": ["Our DFT code projects the states on free atoms' orbitals, made orthogonal by Löwdin's method, and our own script averages over energy, so counts and shares are approximate.", "A shell's centre is the mean energy of the middle 80% of its filled states, over all its element's atoms, and its marks are the means around their 10% and 90% points. Its count includes its share of the bonds, so a formally empty shell has one too.", "What a shell has below the lowest energy that is counted, as in the 2s bands of N, O and F, is left out, so its count can be short.", "Energies are from the Fermi level, and states are counted down to −12 eV, or −17 for Ba 5p. A shell may have gaps between its marks, so its centre is a mean and needn't be a level. Weight in a distant band can pull a mark far out, and the centre too.", "The U lowers the filled states of the shell that it acts on and raises the empty ones, so these figures depend on its size.", "Densities of states are of both spins, and are converged to about 5%, except beside narrow peaks and in dips. Those at the Fermi level are averaged over about 0.1 eV, so beside a steep edge they take in its tail.", "The rest of the states lies in shells that aren't named, such as most elements' outer s, or in no orbital, as between the atoms. Most metals' empty p shells aren't projected on, so their neighbours' counts and shares take in part of that weight.", "The empty d shell of Ba is projected on for the shares, and not for the counts.", "The d shell of Ba is wide enough to take in part of the neighbours' states, so its weight at the Fermi level can be too high.", "These states are calculated without spin–orbit coupling, which would split Ba 5p and Ta 5d.", "The remaining notes are on the crystal's structure and ground state.", "r²SCAN+U can choose the wrong magnetic order, or give one to a crystal that really has none."], "caution": "The crystal's structure or ground state is in some doubt; see the notes after the results.", "values": {"filled_shells": {"Ba 5p": {"electrons_per_atom": 5.9, "centre_eV": -12.99, "lower_mark_eV": -13.4, "upper_mark_eV": -11.1}, "Ti 3d": {"electrons_per_atom": 2.0, "centre_eV": -5.25, "lower_mark_eV": -6.6, "upper_mark_eV": -1.6}, "Ta 5d": {"electrons_per_atom": 2.3, "centre_eV": -6.52, "lower_mark_eV": -7.7, "upper_mark_eV": -4.9}, "O 2p": {"electrons_per_atom": 5.0, "centre_eV": -4.83, "lower_mark_eV": -6.6, "upper_mark_eV": -3.4}}, "states_at_the_fermi_level_per_eV_per_atom": 0.093, "mean_states_per_eV_per_atom_in_ranges_from_the_fermi_level": {"−1.5 to 0 eV": 0.027, "−0.3 to 0 eV": 0.1, "0 to 0.3 eV": 0.18, "0 to 1.5 eV": 0.45}, "shares_at_the_fermi_level_percent": {"Ti 3d": 85, "O 2p": 7, "Ta 5d": 5, "Ba 5d": 2, "the rest": 1}, "states_at_the_fermi_level_per_eV_per_atom_of_its_element": {"Ba 5d": 0.011, "Ti 3d": 0.49, "Ta 5d": 0.12, "O 2p": 0.01}}, "structure": {"cell": {"a": 5.705, "b": 28.545, "c": 4.016}, "sites": [["Ba", "2a", 0, 0, 0], ["Ba", "4i", 0, 0.2007, 0], ["Ba", "4i", 0, 0.3969, 0], ["Ti", "4j", 0, 0.1037, 0.5], ["Ti", "4j", 0, 0.2981, 0.5], ["Ta", "2c", 0.5, 0, 0.5], ["O", "2b", 0.5, 0, 0], ["O", "4f", 0.25, 0.25, 0.5], ["O", "4i", 0, 0.0994, 0], ["O", "4i", 0, 0.2999, 0], ["O", "8q", 0.2463, 0.4509, 0.5], ["O", "8q", 0.246, 0.1492, 0.5]], "relaxed_in": "r²SCAN+U (U = 1.4 eV on Ti)", "starting_structure": "a guess, made by putting other elements into another crystal's structure, and relaxing or resizing it with learned potentials"}, "ground_state": {"method": "r²SCAN+U", "program": "our DFT code", "energy_above_hull_meV_per_atom": 3, "magnetic_order": "ferromagnetic", "kind_of_order_is_decided_in_this_method": false}, "notes_on_the_results": {"notes": ["Within 1.5 eV of the Fermi level the density of states, per eV and atom and averaged over about 0.1 eV, is highest (0.75) at +1.15 eV. Unaveraged, it is under 0.002, as in a gap or a very light band, from about −2.83 to −0.53 eV.", "The remaining notes are on the crystal's structure and ground state.", "The magnetic order is undecided, since the lowest states are too close to rank with confidence.", "The electrons with a U may settle in several states, and this is the lowest that a search found in this cell.", "The ground state's Fermi level lies about 0.6 eV above a gap of about 2.3 eV, with 1 electron between them for every 25 atoms.", "The crystal comes out as a metal with its U, which suits insulators: a U favours moments, and an order of charges or orbitals that would open a gap can be missed."]}, "run_times": {"this_property": ["Our DFT code, r²SCAN+U single point with density of states, 2 runs (25 atoms, 441 k-points, 2,304-point k-mesh for the density of states, spin-polarised): 4.2 to 4.8 min each on 16 vCPUs (AMD EPYC).", "Of these, the runs added for the analysis of the shells (methods run: r²SCAN+U) used 76 vCPU-minutes.", "Of these, the runs added for the analysis of the Fermi level (methods run: r²SCAN+U) used 68 vCPU-minutes.", "A calculation may also rest on runs that weren't added for it."]}}